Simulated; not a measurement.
{"formula": "NaPrTiO4", "space_group": "P4/nmm", "property": "vacancy", "of": {"defect": "Na vacancy", "charge": 0}, "method": {"name": "r²SCAN supercell, relaxed in a fixed cell", "program": "our DFT code", "known_error": "In 25 pure metals the vacancy's energy was 0.3 eV from the measured one on average and up to 1.1 eV off, and five vacancies other than O's in compounds with a gap were 0.2 to 1.1 eV too low; no alloy or metallic compound was checked, and of magnetic compounds only two oxides, whose O vacancies were 0.3 and 0.9 eV too high."}, "notes": ["It is in a supercell of 112 atoms that repeats every 10.6 Å.", "The 4f electrons of Pr are held in the core, so a vacancy's electrons or holes can't change their number here. If they do in the real crystal, the vacancy takes less energy.", "In the compound the chemical potential of Na is at most its element's, and wherever it is lower, the vacancy costs less by as much.", "Only the neutral defect was calculated, though in a crystal with a gap a charged one may cost less.", "The remaining notes are on the crystal's structure and ground state.", "Pr is calculated as trivalent, with its 4f electrons held in the core, so their moment and levels are left out. Its PAW file is pslibrary's, regenerated with an added f projector that was set by agreement with VASP.", "Pr's filled 4f level can really lie above the anions' bands, and narrow the gap greatly.", "The gap in r²SCAN is usually too narrow, unless a real 4f level lies inside it."], "caution": "Some of these results are doubtful; see the notes after them.", "structure": {"origin_choice": 2, "cell": {"a": 3.734, "c": 13.087}, "sites": [["Na", "2c", 0.25, 0.25, 0.0826], ["Pr", "2c", 0.25, 0.25, 0.3903], ["Ti", "2c", 0.25, 0.25, 0.7749], ["O", "2c", 0.25, 0.25, 0.5715], ["O", "2c", 0.25, 0.25, 0.9081], ["O", "4f", 0.75, 0.25, 0.262]], "relaxed_in": "r²SCAN", "starting_structure": "a calculated one from the Materials Project"}, "values": {"formation_energy_with_its_atom_put_in_its_element_eV": 4.2, "the_same_with_no_atom_moved_eV": 4.84, "element_as": "bcc Na (space group Im-3m)", "change_of_net_moment_without_4f_moments_muB": null}, "ground_state": {"method": "r²SCAN", "program": "our DFT code", "energy_above_hull_meV_per_atom": 0, "magnetic_order_without_4f_moments": "none"}, "notes_on_the_results": {"notes": ["Relaxing moves the nearest atoms: 5 O by 0.07 to 0.20 Å outwards.", "It has no moment in this cell, where both spins share an odd number of electrons equally, though a lone vacancy would have at least one unpaired. The crystal's gap in r²SCAN is 3.03 eV, and the vacancy leaves 1.0 holes in the valence band or near it. Electrons or holes crowd the band of so small a cell, and an estimate of that, 0.12 eV, has been taken off the energy. Even so, the vacancy's energy can lie 0.5 eV from a lone one's.", "Many real oxides, nitrides and halides trap a hole on one or two anions beside a cation's vacancy, and a functional without exact exchange tends to spread it. So such a vacancy's empty levels may lie much deeper in the gap, and nothing here shows that it is a shallow acceptor.", "A learned potential (PET-OMat) gave DFT its first guess, and found no other low minimum by pushing the atoms around this vacancy."]}, "run_times": {"this_property": ["The learned potential PET-OMat, relaxations of a supercell with a vacancy (111 atoms, 1 defect position): 1.7 min on 16 vCPUs (AMD EPYC).", "Our DFT code, r²SCAN relaxation in a fixed cell, 2 runs (4 k-points): 22 s (112 atoms, 6 steps) and 36 s (111 atoms, 4 steps) on 16 vCPUs (Intel Xeon).", "Our DFT code, r²SCAN single point, 3 runs (111 atoms): from 51 s (4 k-points, spin-polarised) to 80 s (18 k-points) on 16 vCPUs (Intel Xeon), summing to 3.2 min.", "Our DFT code, r²SCAN single point, 3 runs: from 6 s (14 atoms, 32 k-points) to 59 s (111 atoms, 4 k-points) on 4 vCPUs (Intel Xeon), summing to 76 s.", "Together these used 98 vCPU-minutes.", "Its runs, timed or not, include those on the perfect crystal, but not any shared ones behind its element's energy."]}}